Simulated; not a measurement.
{"subject": "A step of wet etching: the Ti–N bond of TiF₃–NH₂, attacked in water by F⁻, with 3 further water molecules", "context": "The cluster is a free molecule that stands for one site of the oxidised surface of a nitride of Ti, with no lattice to hold it. A metal starts with at most four neighbours here, fewer than it has in many solids, and so may react far more easily than its film. Its levels include its uptake of water, which is taken to be fast, so they aren't like for like with a nonmetal's. It can take up only the case's own few waters, which it shares with any second metal, so it may still have too few. The etchant is met in ammonium fluoride and buffered HF. Clusters and etchants are crossed systematically, so this needn't be a workable etch, and one step's rate isn't a film's etch rate.", "cluster_smiles": "[F][Ti:1]([F])([F])[NH2:2]", "etchant_smiles": "[F-:3]", "numbered_atoms": "1 is the centre, 2 leaves it, and 3 or an atom like it attacks. Protons on N, O, S and halogens are free to move, so the names are of the starting forms.", "total_charge": -1, "method": {"search": "A learned potential (OrbMol-v2), with a correction for the solvent that we fitted to DFT, searched at random for the complexes, intermediates and saddles, with protons passing directly or by way of the other molecules. It kept only paths on which the named etchant breaks the named bond, though a water may bind the centre too, and which leave the cluster's other bonds whole. So an attack by another of the molecules, on another bond or on a capping group may be faster. Most of that search ran on a quicker network that we taught to copy the potential, which then refined the lowest. A second search tried more of the waters on each metal, and other ways of sharing them and their protons, at the minima and saddles of the likelier paths, and a third did so again at those that then seemed to decide the barrier. DFT converged those that seemed clearly lower, and ωB97M-V chose among them. B3LYP-D4 binds each of a metal's ligands about 10 kJ/mol more weakly than ωB97M-V. That, and its liking for H₃O⁺, were then allowed for in choosing those forms, the paths and the side wells. All structures are closed shells, so no path by way of radicals, or of the solid's own electrons and holes, was searched.", "structures_and_vibrations": "B3LYP-D4 in PySCF, in a C-PCM continuum of water with SMD's radii (but at least 2 Å for metals), then converged the lowest candidates, followed each saddle downhill to both its ends by relaxations in short steps, and gave the vibrations, by differences of its forces. Its basis is def2-SVP on H to F, and def2-TZVP on heavier atoms without the main groups' f functions, with diffuse functions on N, chalcogens and halogens. Every structure, vibration and energy here is from DFT or beyond. ", "energies": "Final energies are single points by PySCF, in the def2-TZVPD basis with density fitting, in SMD's continuum of water at 25 °C, with SMD18's radii for Br and I and at least 2 Å for each metal. Elements past Kr have def2's scalar-relativistic core potentials, and there is no other relativity, no spin–orbit coupling and no counterpoise correction. The second continuum is C-PCM, with 1.2 times the van der Waals radii (1.32 Å for H, and at least 2.4 Å for metals) and no surface tensions. The values in a vacuum are on the same structures. There most ions with two or more negative charges don't bind their last electrons, which only the basis holds in. CCSD(T) is a composite estimate of its basis limit in a vacuum, with ωB97M-V's solvation energy added: Hartree–Fock in quadruple zeta, MP2's correlation extrapolated from triple and quadruple zeta (both by PySCF), and Psi4's DLPNO-CCSD(T) less its local MP2 in triple zeta, with its normal cut-offs, but for a tight one on pairs and looser ones on triples. The bases are jun-cc-pV(n+d)Z for H, B to F and Al to Cl, cc-pwCVnZ for the d block, and aug-cc-pwCVnZ less its highest diffuse shell for the heavier p block, with core potentials from Cu on. The d block's outer cores and the heavier p block's d shells are correlated, and other cores are frozen. On 14 small reactions of ours, the local approximation was 0.014 eV (0.6% of their mean size) from canonical CCSD(T) on average, and at most 0.04 eV (3%), and bound every complex a little too weakly.", "charges_and_bond_orders": "Charges, Wiberg's bond orders (both in intrinsic atomic orbitals) and frontier levels are ωB97M-V's in SMD. Atoms are numbered by their lines in that point's own structure, and angles are in degrees.", "free_energies": "A free energy adds to each method's energy the zero-point and thermal terms of a rigid rotor and harmonic oscillator, with Grimme's free-rotor entropy for soft modes, at 1 mol/L. Each state is the lowest arrangement that was found for it, with no symmetry number or entropy of conformers, so values are for one bond. Changes of conformer and of hydrogen bonds, the moves of protons away from an intermediate's centre or within the reactants' and products' complexes, and a metal's uptake of water are all taken to be fast.", "barriers_and_rates": "The barrier is the largest rise in free energy along the path, from the separate reactants, their complex, or any intermediate that is reached before that rise's top. B3LYP-D4, with estimated thermal terms, judges which minima off the path are so reached. But where such a minimum seemed deep enough to raise the barrier, and its way in lay within about 30 kJ/mol of that top, ωB97M-V at 25 °C settles it for all methods. Every method's barrier is along the path that is lowest by ωB97M-V, which needn't be its own lowest. Rates are Eyring's, with no tunnelling or recrossing. The continuum is that of pure water at 25 °C at every temperature, which is a rough stand-in for a hot or concentrated bath, and its own entropy is counted in the energy. Bringing molecules together costs a gas's entropy here, so a barrier from the separate reactants probably grows too fast with temperature, by roughly 15 kJ/mol in 100 K, and these rates give no reliable activation energy."}, "known_errors": "These calculations missed their check against measurements, in every method. On 31 measured rates of molecules in water, ωB97M-V's barriers are 13 kJ/mol (17%) off on average, which is over a hundredfold in rate. It orders 49 of 53 clearly different pairs of molecules' rates rightly, but its differences are about as far off as the measured ones are large. Against 19 etch rates of Si, Ge and their compounds, each taken as one site's barrier, it's 27 kJ/mol (30%) off, and orders only 16 of 21 clear pairs rightly, so it doesn't predict selectivities. Its 22 activation energies are 30 kJ/mol (51%) too low on average. No molecule tested an oxidation, fluoride's attack on Si, or any bond of Si or Ge but Si–O, and nothing tested HfO₂, ZrO₂, a low-k film or any III–V compound but AlN. For metals, ωB97M-V's barriers are 15 kJ/mol (29%) too low on average for eight exchanges on dissolved Al and Ga. Against nine etch rates of metals' oxides they are 44 (54%) too low, and order only 8 of 14 clear pairs rightly. In our own tests, three new searches in place of the one, with an earlier and less thorough way of following them up, moved 102 barriers by 4 kJ/mol (6%) on average, 13 of them by over 10, and by at most 26. Converging and vibrating the structures again in a triple-zeta basis on every atom moved 21 smaller cases' barriers by 1.2 kJ/mol (1.4%) on average, and by at most 4. The forces leave out the grid's response. Adding it, on a finer grid, moved 34 structures' free energies by 0.3 kJ/mol on average (0.4% of a typical barrier), and by at most 3.", "separate_reactants": {"about": "The zero of every level is the cluster alone at 1 mol/L, and the etchant together with its waters at 1 mol/L, each in the continuum. Its metal has taken up no more water there, so the other levels include any that it then binds.", "cluster": {"centre": "Ti2", "centre's_charge": 1.67, "centre's_neighbours": [{"atoms": "Ti2–N1", "group": "NH₂, which leaves", "length_ang": 1.842, "bond_order": 1.2, "charge": -0.86, "hydrogen_bonds_accepted": 0}, {"atoms": "Ti2–F3", "group": "F", "length_ang": 1.781, "bond_order": 0.84, "charge": -0.48, "hydrogen_bonds_accepted": 0, "angle_from_the_leaving_atom": 108}, {"atoms": "Ti2–F4", "group": "F", "length_ang": 1.782, "bond_order": 0.84, "charge": -0.48, "hydrogen_bonds_accepted": 0, "angle_from_the_leaving_atom": 108}, {"atoms": "Ti2–F5", "group": "F", "length_ang": 1.799, "bond_order": 0.78, "charge": -0.51, "hydrogen_bonds_accepted": 0, "angle_from_the_leaving_atom": 109}], "highest_filled_eV": -10.51, "lowest_empty_eV": 0.064}, "etchant_with_its_waters": {"molecules": "F⁻ + 3 H₂O", "highest_filled_eV": -11.043, "imaginary_modes_counted_as_real_per_cm": ["44i"]}}, "mechanism": "binding first: the metal takes a new group, beside its waters or in place of one, and the bond breaks afterwards", "lowest_path_found": [{"point": "the reactants' complex", "molecules": "TiH₅NO₂F₃⁻ + HF + H₂O", "free_energy_at_25_C_kJ_per_mol": {"ωB97M-V": -100.6, "PBE0-D3(BJ)": -91.3, "r²SCAN-D4": -106.7, "LC-ωPBE-D3(BJ)": -95.1, "CCSD(T)": -119.1, "ωB97M-V in C-PCM": -115.3}, "energy_without_thermal_terms_by_ωB97M-V_kJ_per_mol": -172.8, "centre": "Ti2", "centre's_charge": 1.5, "centre's_neighbours": [{"atoms": "Ti2–N5", "group": "NH₃, which leaves", "length_ang": 2.225, "bond_order": 0.35, "charge": -0.79, "hydrogen_bonds_accepted": 0}, {"atoms": "Ti2–F1", "group": "F", "length_ang": 1.872, "bond_order": 0.64, "charge": -0.6, "hydrogen_bonds_accepted": 0, "angle_from_the_leaving_atom": 84}, {"atoms": "Ti2–F3", "group": "F", "length_ang": 1.904, "bond_order": 0.56, "charge": -0.6, "hydrogen_bonds_accepted": 1, "angle_from_the_leaving_atom": 82}, {"atoms": "Ti2–F4", "group": "F", "length_ang": 1.87, "bond_order": 0.65, "charge": -0.59, "hydrogen_bonds_accepted": 0, "angle_from_the_leaving_atom": 163}, {"atoms": "Ti2–O7", "group": "O", "length_ang": 1.703, "bond_order": 1.53, "charge": -0.71, "hydrogen_bonds_accepted": 1, "angle_from_the_leaving_atom": 93}, {"atoms": "Ti2–O9", "group": "OH₂", "length_ang": 2.465, "bond_order": 0.14, "charge": -0.76, "hydrogen_bonds_accepted": 0, "angle_from_the_leaving_atom": 79}]}, {"point": "saddle 1", "what": "Between the two ends of its descents, Ti2–F6 forms.", "unstable_mode_per_cm": "140i", "that_mode_mostly_changes": ["Ti2–F6"], "free_energy_at_25_C_kJ_per_mol": {"ωB97M-V": -59.1, "PBE0-D3(BJ)": -54.0, "r²SCAN-D4": -69.0, "LC-ωPBE-D3(BJ)": -55.1, "CCSD(T)": -60.7, "ωB97M-V in C-PCM": -72.3}, "energy_without_thermal_terms_by_ωB97M-V_kJ_per_mol": -137.3, "centre": "Ti2", "centre's_charge": 1.63, "centre's_neighbours": [{"atoms": "Ti2–N5", "group": "NH₃, which leaves", "length_ang": 2.209, "bond_order": 0.36, "charge": -0.8, "hydrogen_bonds_accepted": 0}, {"atoms": "Ti2–F1", "group": "F", "length_ang": 1.832, "bond_order": 0.71, "charge": -0.55, "hydrogen_bonds_accepted": 0, "angle_from_the_leaving_atom": 81}, {"atoms": "Ti2–F3", "group": "F", "length_ang": 1.799, "bond_order": 0.82, "charge": -0.49, "hydrogen_bonds_accepted": 0, "angle_from_the_leaving_atom": 87}, {"atoms": "Ti2–F4", "group": "F", "length_ang": 1.848, "bond_order": 0.7, "charge": -0.55, "hydrogen_bonds_accepted": 0, "angle_from_the_leaving_atom": 172}, {"atoms": "Ti2–F6", "group": "F", "length_ang": 2.781, "bond_order": 0.08, "charge": -0.69, "hydrogen_bonds_accepted": 3, "angle_from_the_leaving_atom": 89}, {"atoms": "Ti2–O7", "group": "OH", "length_ang": 1.803, "bond_order": 1.06, "charge": -0.78, "hydrogen_bonds_accepted": 0, "angle_from_the_leaving_atom": 89}]}, {"point": "intermediate 1", "what": "an intermediate with the bond whole, and a new group other than water on the metal", "molecules": "TiH₄NOF₄⁻ + 2 H₂O", "free_energy_at_25_C_kJ_per_mol": {"ωB97M-V": -128.2, "PBE0-D3(BJ)": -115.3, "r²SCAN-D4": -133.1, "LC-ωPBE-D3(BJ)": -117.4, "CCSD(T)": -133.5, "ωB97M-V in C-PCM": -145.9}, "energy_without_thermal_terms_by_ωB97M-V_kJ_per_mol": -207.1, "centre": "Ti2", "centre's_charge": 1.59, "centre's_neighbours": [{"atoms": "Ti2–N5", "group": "NH₃, which leaves", "length_ang": 2.308, "bond_order": 0.28, "charge": -0.8, "hydrogen_bonds_accepted": 0}, {"atoms": "Ti2–F1", "group": "F", "length_ang": 1.866, "bond_order": 0.66, "charge": -0.58, "hydrogen_bonds_accepted": 0, "angle_from_the_leaving_atom": 85}, {"atoms": "Ti2–F3", "group": "F", "length_ang": 1.877, "bond_order": 0.64, "charge": -0.6, "hydrogen_bonds_accepted": 0, "angle_from_the_leaving_atom": 82}, {"atoms": "Ti2–F4", "group": "F", "length_ang": 1.92, "bond_order": 0.54, "charge": -0.59, "hydrogen_bonds_accepted": 1, "angle_from_the_leaving_atom": 82}, {"atoms": "Ti2–F6", "group": "F", "length_ang": 1.874, "bond_order": 0.65, "charge": -0.59, "hydrogen_bonds_accepted": 0, "angle_from_the_leaving_atom": 84}, {"atoms": "Ti2–O9", "group": "OH", "length_ang": 1.825, "bond_order": 1.01, "charge": -0.8, "hydrogen_bonds_accepted": 0, "angle_from_the_leaving_atom": 177}]}, {"point": "saddle 2", "what": "Between the two ends of its descents, Ti2–N5 breaks.", "unstable_mode_per_cm": "48i", "that_mode_mostly_changes": ["Ti2–N5"], "free_energy_at_25_C_kJ_per_mol": {"ωB97M-V": -86.7, "PBE0-D3(BJ)": -79.5, "r²SCAN-D4": -94.4, "LC-ωPBE-D3(BJ)": -78.4, "CCSD(T)": -90.6, "ωB97M-V in C-PCM": -107.5}, "energy_without_thermal_terms_by_ωB97M-V_kJ_per_mol": -154.3, "centre": "Ti2", "centre's_charge": 1.62, "centre's_neighbours": [{"atoms": "Ti2–N5", "group": "NH₃, which leaves", "length_ang": 3.674, "bond_order": 0, "charge": -0.91, "hydrogen_bonds_accepted": 0}, {"atoms": "Ti2–F1", "group": "F", "length_ang": 1.847, "bond_order": 0.68, "charge": -0.57, "hydrogen_bonds_accepted": 0, "angle_from_the_leaving_atom": 81}, {"atoms": "Ti2–F3", "group": "F", "length_ang": 1.854, "bond_order": 0.66, "charge": -0.57, "hydrogen_bonds_accepted": 0, "angle_from_the_leaving_atom": 59}, {"atoms": "Ti2–F4", "group": "F", "length_ang": 1.859, "bond_order": 0.68, "charge": -0.58, "hydrogen_bonds_accepted": 0, "angle_from_the_leaving_atom": 85}, {"atoms": "Ti2–F6", "group": "F", "length_ang": 1.896, "bond_order": 0.58, "charge": -0.58, "hydrogen_bonds_accepted": 1, "angle_from_the_leaving_atom": 77}, {"atoms": "Ti2–O7", "group": "OH", "length_ang": 1.771, "bond_order": 1.15, "charge": -0.75, "hydrogen_bonds_accepted": 0, "angle_from_the_leaving_atom": 168}], "other_imaginary_modes_counted_as_real_per_cm": ["10i"]}, {"point": "the products' complex", "molecules": "TiOF₄²⁻ + NH₄⁺ + 2 H₂O", "free_energy_at_25_C_kJ_per_mol": {"ωB97M-V": -121.7, "PBE0-D3(BJ)": -118.0, "r²SCAN-D4": -129.6, "LC-ωPBE-D3(BJ)": -118.0, "CCSD(T)": -139.6, "ωB97M-V in C-PCM": -134.3}, "energy_without_thermal_terms_by_ωB97M-V_kJ_per_mol": -208.5, "centre": "Ti2", "centre's_charge": 1.52, "centre's_neighbours": [{"atoms": "Ti2–N5", "group": "NH₄, which leaves", "length_ang": 3.837, "bond_order": 0, "charge": -0.62, "hydrogen_bonds_accepted": 0}, {"atoms": "Ti2–F1", "group": "F", "length_ang": 1.934, "bond_order": 0.5, "charge": -0.62, "hydrogen_bonds_accepted": 1}, {"atoms": "Ti2–F3", "group": "F", "length_ang": 1.936, "bond_order": 0.5, "charge": -0.63, "hydrogen_bonds_accepted": 1}, {"atoms": "Ti2–F4", "group": "F", "length_ang": 1.892, "bond_order": 0.59, "charge": -0.63, "hydrogen_bonds_accepted": 0}, {"atoms": "Ti2–F6", "group": "F", "length_ang": 1.892, "bond_order": 0.59, "charge": -0.63, "hydrogen_bonds_accepted": 0}, {"atoms": "Ti2–O7", "group": "O", "length_ang": 1.677, "bond_order": 1.67, "charge": -0.79, "hydrogen_bonds_accepted": 1}]}], "barrier": {"at_25_C_kJ_per_mol": {"ωB97M-V": 41.5, "PBE0-D3(BJ)": 37.4, "r²SCAN-D4": 38.7, "LC-ωPBE-D3(BJ)": 40.0, "CCSD(T)": 58.4, "ωB97M-V in C-PCM": 43.0}, "range_over_the_methods_kJ_per_mol": 21.0, "that_range_as_percent_of_ωB97M-V's_barrier": 51, "by_ωB97M-V_it_runs": "from the reactants' complex to saddle 1", "its_parts_by_ωB97M-V_kJ_per_mol": {"energy_in_a_vacuum": 7.8, "the_continuum": 27.6, "zero_point_energy": 4.5, "thermal_enthalpy": -1.9, "minus_T_times_entropy": 3.4}, "the_same_rise_by_the_structures'_B3LYP-D4_kJ_per_mol": 41.0}, "rates": [{"celsius": 25, "barrier_by_ωB97M-V_kJ_per_mol": 41.5, "log10_of_the_rate_per_second_with_1_mol_per_L_of_etchant": {"ωB97M-V": 5.5, "PBE0-D3(BJ)": 6.2, "r²SCAN-D4": 6.0, "LC-ωPBE-D3(BJ)": 5.8, "CCSD(T)": 2.6, "ωB97M-V in C-PCM": 5.3}}, {"celsius": 80, "barrier_by_ωB97M-V_kJ_per_mol": 42.2, "log10_of_the_rate_per_second_with_1_mol_per_L_of_etchant": {"ωB97M-V": 6.6, "PBE0-D3(BJ)": 7.2, "r²SCAN-D4": 7.2, "LC-ωPBE-D3(BJ)": 6.8, "CCSD(T)": 4.1, "ωB97M-V in C-PCM": 6.4}}], "net_reaction": {"about": "That bond's reaction with the neutral reagent, between separate molecules in the continuum with no explicit water, each at 1 mol/L but for water, which is pure. Against eight measured equilibria, ωB97M-V's net reactions are 28 kJ/mol (109%) too favourable for the four in which HF replaces a borate's OH, and 6 (47%) off on average for the rest. Against the NBS tables (Wagman et al., J. Phys. Chem. Ref. Data 11, Suppl. 2, 1982), ωB97M-V in SMD hydrates a lone HF 14 kJ/mol (43%) too weakly, and a water 4 kJ/mol (16%) too strongly, which by itself makes the side with HF too high.", "smiles": "F + [NH2][Ti]([F])([F])[F] >> N + [F][Ti]([F])([F])[F]", "free_energy_at_25_C_kJ_per_mol": {"ωB97M-V": -78.9, "PBE0-D3(BJ)": -76.6, "r²SCAN-D4": -86.6, "LC-ωPBE-D3(BJ)": -84.0, "CCSD(T)": -71.7, "ωB97M-V in C-PCM": -74.5}, "energy_without_thermal_terms_by_ωB97M-V_kJ_per_mol": -84.2}, "starts_in_the_search": 11167, "series": ["MF₃–NH₂, in which what changes is the element M", "TiF₃–NH₂ with each etchant"], "structures_ang": {"the separate cluster": ["N 1.036 0.097 -0.439", "Ti -0.671 -0.037 0.241", "F -1.174 1.593 0.752", "F -1.703 -0.790 -1.002", "F -0.643 -1.096 1.694", "H 1.429 -0.546 -1.132", "H 1.726 0.779 -0.114"], "the reactants' complex": ["F -1.752 1.661 0.995", "Ti -0.410 0.978 -0.116", "F 1.339 0.323 -0.483", "F -0.039 2.637 -0.894", "N -0.454 -0.762 1.270", "F -1.232 -1.797 -2.614", "O -1.307 0.170 -1.317", "O 1.344 -2.205 -1.584", "O 0.907 1.846 1.779", "H -0.035 -1.593 0.845", "H 0.067 -0.567 2.128", "H -1.406 -1.013 1.547", "H 1.826 2.034 1.533", "H 1.417 -1.317 -1.177", "H 0.460 -2.188 -2.002", "H -1.289 -0.892 -2.035", "H 0.564 2.685 2.124"], "saddle 1": ["F -1.016 -0.569 1.269", "Ti 0.648 -1.130 0.749", "F 0.955 -2.886 0.994", "F 1.352 -0.626 2.382", "N -0.477 -1.716 -1.060", "F 0.488 1.525 -0.062", "O 1.945 -0.477 -0.319", "O -1.361 1.081 -1.834", "O -0.125 2.699 2.183", "H -1.279 -2.313 -0.841", "H -0.845 -0.867 -1.516", "H 0.094 -2.213 -1.748", "H -0.653 1.316 -1.173", "H 1.669 0.473 -0.460", "H -1.068 1.476 -2.668", "H 0.103 2.234 1.333", "H -0.430 1.993 2.771"], "intermediate 1": ["F 0.738 -2.867 0.198", "Ti -0.110 -1.224 -0.055", "F 1.138 -0.386 1.070", "F -1.192 0.358 0.071", "N -1.143 -1.696 1.955", "F -1.575 -2.115 -0.810", "O 1.740 1.752 -2.017", "O -0.044 2.758 -0.198", "O 0.702 -0.746 -1.617", "H -1.307 -0.847 2.502", "H -2.051 -2.147 1.823", "H 2.634 1.840 -1.653", "H 1.151 2.214 -1.370", "H -0.687 3.379 -0.572", "H -0.539 1.915 -0.073", "H -0.580 -2.322 2.536", "H 1.125 0.135 -1.790"], "saddle 2": ["F -0.347 1.799 1.614", "Ti 0.796 0.621 0.767", "F 1.409 -1.119 0.946", "F 2.112 1.128 1.977", "N -0.420 -1.557 3.464", "F -0.765 -0.152 0.018", "O 1.466 1.358 -0.698", "O -1.585 -0.347 -2.535", "O 0.465 1.345 -3.126", "H -1.285 -1.994 3.137", "H 0.288 -1.741 2.750", "H -0.136 -2.066 4.304", "H 1.091 1.349 -1.637", "H -1.382 -0.314 -1.573", "H -2.466 0.048 -2.621", "H -0.307 0.729 -3.032", "H 1.064 0.912 -3.754"], "the products' complex": ["F -0.869 0.123 1.974", "Ti 0.701 1.215 1.688", "F 1.557 -0.461 1.237", "F -0.045 2.391 2.969", "N 0.401 -1.486 -1.019", "F 2.410 1.780 2.270", "O 0.449 1.958 0.206", "O 0.452 1.041 -2.313", "O -2.123 -1.528 0.315", "H 0.975 -1.244 -0.184", "H -0.576 -1.642 -0.690", "H 0.766 -2.320 -1.488", "H -2.830 -1.035 -0.129", "H 0.432 1.451 -1.405", "H -0.382 1.308 -2.728", "H -1.730 -0.889 0.959", "H 0.412 -0.662 -1.661"]}, "run_times": ["search by a learned potential (OrbMol-v2) plus a model of solvation, 5 runs (10 to 17 atoms): 97 to 1,186 s each on 16 vCPUs (AMD EPYC, Intel Xeon).", "convergence of saddles, with the descents to their ends, by B3LYP-D4 in C-PCM water, in PySCF, 2 runs (17 atoms): 420 to 479 s each on 8 vCPUs (AMD EPYC, Intel Xeon).", "relaxation of the lowest candidates by B3LYP-D4 in C-PCM water, in PySCF, 4 runs (17 atoms): 231 to 270 s each on 8 vCPUs (AMD EPYC, Intel Xeon).", "vibrations by B3LYP-D4 in C-PCM water, in PySCF, 5 runs (17 atoms): 300 to 318 s each on 16 vCPUs (AMD EPYC, Intel Xeon).", "def2-TZVPD single points in PySCF, in four functionals in SMD water, and in ωB97M-V also in C-PCM and a vacuum, 11 runs (2 to 17 atoms): 11 to 483 s each on 4 vCPUs (AMD EPYC, Intel Xeon).", "search by a learned potential (OrbMol-v2) plus a model of solvation, 4 runs (2 to 7 atoms): 11 to 135 s each on 4 vCPUs (AMD EPYC).", "relaxation of the lowest candidates by B3LYP-D4 in C-PCM water, in PySCF, 5 runs (2 to 10 atoms): 12 to 149 s each on 4 vCPUs (AMD EPYC, Intel Xeon).", "vibrations by B3LYP-D4 in C-PCM water, in PySCF, 5 runs (2 to 10 atoms): 7 to 75 s each on 4 vCPUs (AMD EPYC, Intel Xeon)."]}